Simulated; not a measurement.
{"formula": "K4U3Si4O17", "space_group": "C2/m", "property": "electric field gradients and quadrupole couplings", "method": {"name": "r²SCAN+U (U = 1 eV on uranium)", "program": "dft", "known_error": "In our tests on 74 crystals, none a known magnet or with a U, 83 quadrupole couplings lay typically 10% from the measured ones, but small ones can be far off, and in four salts with nearly degenerate d orbitals Fe's Mössbauer splittings were mostly 1.6 to 3 times too large."}, "notes": ["The gradients are for atoms at rest. Vzz is the tensor's principal value of largest size. A coupling is the size of eQVzz/h, for the isotope's tabulated quadrupole moment Q (Stone, IAEA, INDC(NDS)-0833, 2021). A site's number counts its element's sites in the structure's order.", "Spin–orbit coupling is left out, which can move the gradients at and beside U. In our tests it moved some heavy elements' by next to nothing, and Bi's in Bi₂Se₃ by over half.", "The gradients are those of the magnetic state, whose order, uneven filling of the orbitals or slight distortion can give a site a gradient or an asymmetry that the structure's symmetry forbids. Where it makes a site's atoms differ, the largest is given. An NQR line leaves out the hyperfine field of that order, which would split it.", "The remaining notes are on the crystal's structure and ground state.", "The ground state's moments on uranium are the spins alone, without the orbital moments that spin–orbit coupling brings. The real moments on uranium, and their order, may be quite different, or they may vanish.", "In our tests on UO₂, CeO₂ and CeF₃, the gap in r²SCAN+U was about 1 to 3 eV too narrow (against the measured gaps in Chen and Kaltsoyannis, J. Phys. Chem. C 126, 11426, 2022; Lukens et al., Chemical Science, 2023; and Itoh et al., Journal of Luminescence, 2009).", "With spin–orbit coupling a gap in r²SCAN+U is usually too narrow, so it needn't be nearer the real one than the gap without.", "r²SCAN+U can choose the wrong magnetic order, or give one to a crystal that really has none."], "caution": "Some of these results are doubtful; see the notes after them.", "values": {"sites": {"K1": {"Vzz_1e21_V_per_m2": 0.95, "asymmetry": 0.27, "Vzz_axis": "at 67° to its shortest bond (to O)", "isotope": "39K", "quadrupole_coupling_size_MHz": 1.39, "highest_NQR_line_MHz": 0.704}, "K2": {"Vzz_1e21_V_per_m2": -0.98, "asymmetry": 0.04, "Vzz_axis": "towards a neighbouring O", "isotope": "39K", "quadrupole_coupling_size_MHz": 1.43, "highest_NQR_line_MHz": 0.716}, "U1": {"Vzz_1e21_V_per_m2": null}, "U2": {"Vzz_1e21_V_per_m2": null}, "Si": {"Vzz_1e21_V_per_m2": 1.92, "asymmetry": 0.6}, "O1": {"Vzz_1e21_V_per_m2": 2.96, "asymmetry": 0.17, "isotope": "17O", "quadrupole_coupling_size_MHz": 1.83, "highest_NQR_line_MHz": 0.546}, "O2": {"Vzz_1e21_V_per_m2": 0.36, "asymmetry": 0.92, "isotope": "17O", "quadrupole_coupling_size_MHz": 0.225, "highest_NQR_line_MHz": 0.06}, "O3": {"Vzz_1e21_V_per_m2": 7.59, "asymmetry": 0.38, "isotope": "17O", "quadrupole_coupling_size_MHz": 4.7, "highest_NQR_line_MHz": 1.37}, "O4": {"Vzz_1e21_V_per_m2": 4.35, "asymmetry": 0.17, "isotope": "17O", "quadrupole_coupling_size_MHz": 2.69, "highest_NQR_line_MHz": 0.804}, "O5": {"Vzz_1e21_V_per_m2": 4.33, "asymmetry": 0.22, "isotope": "17O", "quadrupole_coupling_size_MHz": 2.68, "highest_NQR_line_MHz": 0.797}, "O6": {"Vzz_1e21_V_per_m2": 4.11, "asymmetry": 0.3, "isotope": "17O", "quadrupole_coupling_size_MHz": 2.54, "highest_NQR_line_MHz": 0.75}}}, "structure": {"cell": {"a": 11.471, "b": 7.547, "c": 11.619, "beta": 107.92}, "sites": [["K", "4i", 0.2856, 0, 0.4742], ["K", "4i", 0.3385, 0, 0.0539], ["U", "2a", 0, 0, 0], ["U", "4i", 0.0604, 0, 0.6877], ["Si", "8j", 0.154, 0.2962, 0.2359], ["O", "2c", 0, 0, 0.5], ["O", "4i", 0.1136, 0, 0.8697], ["O", "4i", 0.3996, 0, 0.7895], ["O", "8j", 0.0818, 0.1996, 0.3187], ["O", "8j", 0.1302, 0.2062, 0.1042], ["O", "8j", 0.202, 0.1997, 0.6849]], "relaxed_in": "r²SCAN+U (U = 1 eV on uranium)", "starting_structure": "a guess, made by putting other elements into another crystal's structure, and relaxing or resizing it with learned potentials"}, "ground_state": {"method": "r²SCAN+U", "program": "dft", "energy_above_hull_meV_per_atom": 11, "magnetic_order": "antiferromagnetic"}, "notes_on_the_results": {"notes": ["In 10²¹ V/m², Vzz comes out as −22.1 (asymmetry 0.14) at U1 and +18.8 (asymmetry 0.76) at U2. That isn't given as a value, since the f shell may be partly filled, and this calculation can't be relied on for which of its orbitals are filled.", "Where the asymmetry is near 1, Vzz's sign and axis say little.", "The remaining notes are on the crystal's structure and ground state.", "The electrons with a U may settle in several states, and this is the lowest that a search found in this cell.", "The ground state's band edges weren't searched for again with spin–orbit coupling, so its gap with that may be too wide."]}, "run_times": {"this_property": ["r²SCAN+U single point with electric field gradients (56 atoms, 49 k-points, spin-polarised): 66 s on 16 vCPUs (AMD EPYC)."]}}